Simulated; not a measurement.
{"material": "amorphous SiO₂/largely crystalline HfO₂ with an oxide layer of 50% Ba and 50% La", "family": "dipole layers between amorphous silica and largely crystalline hafnia", "design": {"dopant": "Ba", "codopant": "La", "share": 50}, "added_cations_1e14_per_cm2": {"Ba": 3.63, "La": 3.63}, "method": "Learned potentials made this structure. NEP89 quenched the two films, and PET-MAD relaxed them, and then, with every mass set to 25 u, melted the middle of the stack at 5000 K, held it at 3200 K for 4.5 ps, cooled it to 1400 K in 9 ps and then to 100 K, and relaxed it. r²SCAN at 500 eV (PAW, Γ point, dipole correction) then relaxed it for up to 12 steps, towards 0.12 eV/Å. Atoms tagged 0 stayed where the potentials put them, and those tagged 2 moved as one body. The undoped stacks' and crystalline oxides' values were calculated beforehand in the DFT code, with the same PAW files. A threshold shift is the vacuum step of a blank, which is the same stack with a layer of HfO₂, less this stack's.", "check_against_measurements": "This method missed its check: for six elements, differences between mean shifts were 0.32 V off, where 0.25 was allowed and predicting no change gives 0.44. That supports a large change's direction, and not its size. The other quantities are unchecked. No measured shift was compared for Ba.", "limits": "There is no silicon channel, gate metal or fixed charge, and the layer was put at the interface by hand. The potentials have no explicit long-range electrostatics. PET-MAD's energies favour large dipoles more than r²SCAN's do, so it probably exaggerates differences between layers. The slab's free faces can set its gap. The melt's height is fixed by an assumed volume for each oxide, which the added thickness mostly repeats.", "note": "This is one small glass. Its step scatters from glass to glass by 0.6 to 1.2 V, depending on the layer, so only the mean of many is a prediction. A state's shares are as the DFT code divides it among the atoms, and another division would give other shares.", "zero_of_the_shifts": "The blank only adds HfO₂ to HfO₂, which should shift nothing, yet its vacuum step lies 0.26 ± 0.05 V from that of the stack with no layer, for an unknown cause. So the zero of these shifts is unsure by about that much, and those from the blank were mostly more negative than the measured ones.", "threshold_shift_of_all_cells_V": {"mean": -1.017, "standard_error": 0.071, "cells": 128, "mean_from_the_stack_with_no_layer": -0.752}, "r2SCAN": {"vacuum_step_hafnia_less_silica_eV": -0.504, "slab_gap_eV": 4.235, "highest_filled_state_shares": {"Si": 0.0, "O": 0.95, "Hf": 0.04, "Ba": 0.0, "La": 0.01}, "lowest_empty_state_shares": {"Si": 0.22, "O": 0.65, "Hf": 0.01, "Ba": 0.09, "La": 0.04}, "threshold_shift_V": -1.413, "largest_force_left_eV_per_angstrom": 0.112, "dopants": {"Ba": {"effective_coordination_number": 4.67, "oxygen_bond_angstrom": 2.699, "share_of_its_oxygens_on_Si": 0.78, "share_of_its_oxygens_on_Hf": 0.33}, "La": {"effective_coordination_number": 5.91, "oxygen_bond_angstrom": 2.409, "share_of_its_oxygens_on_Si": 0.25, "share_of_its_oxygens_on_Hf": 0.75}}, "Si_O_Si_bridges": 42, "oxygens_on_one_Si": 12, "O_O_bonds": 0}, "structure_from_the_learned_potentials": {"cell_angstrom": [10.5, 10.5, 30.0], "elements": "Si Si O O Si O Si O O O O O Si O O O Si O O O O Si O O Si O O O O O Si O O O O O O Si O O Si O O O Si O O O O O O Si O Si O O O Si O Si Si O Si Si Si Si Si O Si O Si O O O O Hf O Hf O O Hf O O Hf Hf Hf O Hf Hf O Hf O O O O O O O O Hf Hf O O O Hf Hf O Hf O O O O O Hf O O Hf Hf O O O Hf O O O O O Hf O O O Hf Hf O O O O Hf Hf Hf O O O O O Ba O La Ba Ba O La La O O Ba O O O O La O", "tags": "111011001010100101001111001110011000111011100111001000000111101000000110222122221111121121111222212122212212221121122211112111211122212211212121111111111111111111", "positions_angstrom": [[0.247, 8.804, 10.893], [9.201, 4.424, 11.904], [9.61, 7.9, 10.079], [8.092, 8.083, 7.946], [9.268, 2.459, 9.476], [1.472, 7.892, 11.288], [3.524, 4.917, 7.971], [3.116, 3.634, 7.026], [10.452, 5.165, 12.503], [4.098, 6.416, 5.479], [1.918, 1.895, 11.121], [0.769, 2.7, 6.05], [0.315, 7.799, 15.879], [2.774, 8.664, 6.449], [2.64, 6.227, 7.612], [7.83, 1.746, 9.748], [5.498, 5.743, 6.111], [9.54, 3.606, 10.56], [1.29, 6.825, 5.523], [4.812, 10.078, 6.043], [4.021, 8.238, 10.398], [4.712, 3.543, 10.446], [5.997, 4.318, 13.383], [1.558, 10.038, 9.896], [6.309, 0.128, 6.237], [5.06, 5.32, 7.618], [2.86, 1.269, 13.539], [6.155, 6.835, 10.28], [3.583, 4.21, 9.409], [6.863, 2.955, 7.68], [2.055, 2.389, 7.006], [5.214, 2.104, 9.486], [4.972, 6.875, 12.675], [10.346, 6.828, 7.864], [1.585, 2.335, 8.564], [8.13, 5.674, 8.958], [9.136, 7.641, 15.941], [4.727, 5.24, 12.994], [3.588, 5.094, 14.123], [6.619, 6.899, 6.055], [7.407, 3.984, 14.12], [10.192, 1.182, 9.838], [8.065, 5.558, 11.524], [3.594, 10.123, 8.478], [2.75, 7.057, 6.218], [6.253, 4.17, 10.285], [4.134, 4.795, 11.57], [4.477, 2.447, 11.762], [6.418, 1.572, 5.478], [9.166, 7.465, 5.623], [10.042, 9.692, 11.995], [3.431, 10.082, 6.872], [10.021, 4.987, 6.113], [7.791, 7.989, 6.338], [2.642, 0.963, 6.508], [6.151, 4.342, 5.504], [6.517, 0.387, 7.822], [5.346, 7.796, 11.323], [8.455, 3.407, 12.95], [3.282, 9.624, 10.006], [1.28, 1.276, 9.781], [9.66, 3.036, 8.033], [7.071, 5.528, 10.213], [9.029, 7.041, 8.785], [10.364, 6.546, 6.253], [6.956, 3.012, 6.047], [6.589, 1.735, 8.708], [8.534, 3.008, 5.651], [9.867, 3.431, 6.458], [7.088, 2.07, 18.519], [3.236, 1.44, 12.002], [7.341, 9.453, 5.785], [6.018, 7.448, 24.516], [8.41, 9.197, 22.509], [3.21, 0.447, 24.463], [8.194, 2.526, 16.897], [5.689, 2.198, 22.705], [9.827, 0.444, 22.994], [6.017, 0.448, 24.516], [3.161, 9.199, 22.506], [3.053, 5.606, 20.338], [0.768, 7.406, 14.387], [6.762, 7.406, 17.122], [5.768, 0.355, 19.039], [3.206, 2.156, 20.359], [7.162, 9.197, 24.093], [1.216, 6.073, 19.811], [8.481, 2.225, 20.296], [4.576, 7.448, 22.989], [6.606, 6.197, 19.723], [5.487, 7.519, 18.721], [9.043, 0.725, 16.495], [4.261, 9.276, 18.727], [5.689, 5.697, 22.704], [3.16, 2.199, 22.507], [0.768, 0.444, 24.519], [3.16, 5.701, 22.507], [7.187, 0.616, 20.498], [8.458, 3.949, 24.468], [8.34, 5.504, 20.443], [1.914, 5.695, 24.094], [6.017, 3.949, 24.518], [0.438, 9.196, 22.706], [9.694, 3.957, 20.869], [7.163, 5.697, 24.094], [1.913, 2.195, 24.094], [9.142, 5.846, 18.554], [7.162, 2.197, 24.094], [0.768, 3.946, 24.522], [3.209, 3.947, 24.462], [9.37, 7.479, 20.764], [6.849, 4.364, 17.038], [8.41, 2.199, 22.51], [8.116, 5.833, 16.69], [9.635, 2.385, 18.59], [3.21, 7.448, 24.465], [9.826, 7.445, 22.994], [4.577, 3.949, 22.99], [4.431, 0.399, 20.872], [4.32, 3.994, 20.933], [4.107, 5.932, 18.644], [0.086, 7.446, 18.951], [0.438, 5.696, 22.707], [9.37, 4.096, 16.467], [1.98, 0.677, 20.017], [1.441, 8.804, 19.316], [0.437, 2.196, 22.709], [7.961, 9.455, 16.478], [6.371, 10.326, 17.2], [9.223, 9.109, 18.524], [0.77, 7.445, 24.519], [1.914, 9.194, 24.093], [9.826, 3.945, 22.995], [7.895, 5.427, 14.667], [8.459, 7.448, 24.469], [8.459, 0.446, 24.467], [6.601, 8.901, 19.672], [8.378, 9.407, 20.408], [4.577, 0.449, 22.991], [3.072, 9.356, 20.331], [5.688, 9.198, 22.703], [9.669, 0.464, 20.817], [8.41, 5.7, 22.509], [4.407, 1.906, 18.74], [2.289, 3.718, 19.54], [8.435, 7.662, 13.219], [6.282, 8.973, 11.822], [5.62, 4.014, 18.902], [6.885, 0.737, 12.576], [0.294, 0.524, 14.291], [1.517, 2.194, 16.765], [1.89, 6.232, 12.8], [0.559, 0.428, 18.107], [4.008, 7.478, 20.781], [0.766, 6.803, 17.093], [3.691, 2.642, 15.569], [7.221, 2.646, 15.017], [0.653, 9.351, 16.193], [7.811, 9.731, 14.556], [7.227, 3.812, 20.501], [0.633, 4.146, 18.005], [3.718, 0.066, 11.239]]}, "structure_after_r2SCAN": {"cell_angstrom": [10.5, 10.5, 30.0], "elements": "Si Si O O Si O Si O O O O O Si O O O Si O O O O Si O O Si O O O O O Si O O O O O O Si O O Si O O O Si O O O O O O Si O Si O O O Si O Si Si O Si Si Si Si Si O Si O Si O O O O Hf O Hf O O Hf O O Hf Hf Hf O Hf Hf O Hf O O O O O O O O Hf Hf O O O Hf Hf O Hf O O O O O Hf O O Hf Hf O O O Hf O O O O O Hf O O O Hf Hf O O O O Hf Hf Hf O O O O O Ba O La Ba Ba O La La O O Ba O O O O La O", "tags": "111011001010100101001111001110011000111011100111001000000111101000000110222122221111121121111222212122212212221121122211112111211122212211212121111111111111111111", "positions_angstrom": [[0.354, 8.844, 10.754], [9.328, 4.521, 11.873], [9.64, 7.925, 10.05], [8.092, 8.083, 7.946], [9.26, 2.485, 9.482], [1.63, 7.942, 11.002], [3.524, 4.917, 7.971], [3.116, 3.634, 7.026], [10.631, 5.222, 12.399], [4.098, 6.416, 5.479], [1.853, 1.903, 11.146], [0.769, 2.7, 6.05], [0.5, 8.221, 15.655], [2.774, 8.664, 6.449], [2.64, 6.227, 7.612], [7.822, 1.777, 9.755], [5.498, 5.743, 6.111], [9.581, 3.623, 10.555], [1.29, 6.825, 5.523], [4.812, 10.078, 6.043], [4.139, 8.302, 10.336], [4.728, 3.606, 10.442], [6.094, 4.472, 13.252], [1.538, 10.084, 9.807], [6.309, 0.128, 6.237], [5.06, 5.32, 7.618], [2.914, 1.344, 13.537], [6.264, 6.912, 10.319], [3.575, 4.213, 9.403], [6.863, 2.955, 7.68], [2.055, 2.389, 7.006], [5.227, 2.14, 9.483], [4.978, 7.002, 12.633], [10.346, 6.828, 7.864], [1.585, 2.335, 8.564], [8.13, 5.674, 8.958], [9.333, 8.028, 15.69], [4.788, 5.363, 12.942], [3.664, 5.211, 14.077], [6.619, 6.899, 6.055], [7.498, 4.256, 14.047], [10.168, 1.196, 9.82], [8.179, 5.635, 11.498], [3.594, 10.123, 8.478], [2.75, 7.057, 6.218], [6.283, 4.214, 10.295], [4.192, 4.893, 11.526], [4.427, 2.513, 11.72], [6.418, 1.572, 5.478], [9.166, 7.465, 5.623], [10.217, 9.712, 11.901], [3.431, 10.082, 6.872], [10.021, 4.987, 6.113], [7.791, 7.989, 6.338], [2.642, 0.963, 6.508], [6.151, 4.342, 5.504], [6.517, 0.387, 7.822], [5.424, 7.908, 11.304], [8.585, 3.561, 12.969], [3.259, 9.614, 10.0], [1.252, 1.298, 9.779], [9.66, 3.036, 8.033], [7.119, 5.566, 10.248], [9.029, 7.041, 8.785], [10.364, 6.546, 6.253], [6.956, 3.012, 6.047], [6.589, 1.735, 8.708], [8.534, 3.008, 5.651], [9.867, 3.431, 6.458], [7.28, 2.57, 18.364], [3.21, 1.481, 11.99], [7.341, 9.453, 5.785], [6.253, 8.006, 24.29], [8.645, 9.755, 22.283], [3.445, 1.005, 24.238], [8.415, 2.989, 16.763], [5.924, 2.756, 22.479], [10.062, 1.002, 22.768], [6.252, 1.006, 24.29], [3.396, 9.756, 22.281], [3.279, 6.156, 20.125], [0.972, 7.747, 14.191], [6.999, 7.925, 16.905], [5.995, 0.879, 18.853], [3.416, 2.693, 20.131], [7.397, 9.755, 23.868], [1.44, 6.608, 19.605], [8.676, 2.76, 20.105], [4.811, 8.005, 22.764], [6.835, 6.734, 19.477], [5.708, 8.055, 18.498], [9.249, 1.199, 16.308], [4.473, 9.822, 18.499], [5.924, 6.255, 22.478], [3.395, 2.756, 22.281], [1.003, 1.002, 24.294], [3.395, 6.258, 22.281], [7.404, 1.131, 20.331], [8.693, 4.506, 24.242], [8.555, 6.04, 20.228], [2.149, 6.252, 23.868], [6.252, 4.506, 24.292], [0.674, 9.754, 22.48], [9.914, 4.504, 20.638], [7.398, 6.254, 23.869], [2.148, 2.753, 23.868], [9.362, 6.354, 18.329], [7.398, 2.754, 23.869], [1.003, 4.503, 24.296], [3.444, 4.505, 24.236], [9.608, 8.019, 20.541], [7.076, 4.838, 16.867], [8.645, 2.756, 22.284], [8.33, 6.282, 16.486], [9.832, 2.903, 18.398], [3.445, 8.006, 24.24], [10.061, 8.003, 22.769], [4.812, 4.506, 22.764], [4.662, 0.949, 20.64], [4.539, 4.541, 20.714], [4.328, 6.483, 18.424], [0.317, 7.963, 18.738], [0.673, 6.253, 22.482], [9.576, 4.563, 16.239], [2.2, 1.208, 19.831], [1.664, 9.334, 19.083], [0.672, 2.754, 22.483], [8.186, 9.89, 16.321], [6.611, 10.806, 17.009], [9.41, 9.593, 18.286], [1.005, 8.003, 24.293], [2.15, 9.752, 23.867], [10.061, 4.503, 22.769], [7.966, 5.741, 14.477], [8.694, 8.006, 24.243], [8.694, 1.004, 24.241], [6.812, 9.435, 19.475], [8.596, 9.935, 20.199], [4.812, 1.007, 22.765], [3.292, 9.896, 20.104], [5.923, 9.756, 22.478], [9.892, 0.992, 20.567], [8.645, 6.257, 22.283], [4.604, 2.422, 18.486], [2.533, 4.273, 19.325], [8.504, 7.956, 13.056], [6.322, 9.112, 11.812], [5.818, 4.548, 18.694], [6.792, 0.968, 12.585], [0.262, 0.89, 14.03], [1.72, 2.678, 16.702], [2.007, 6.405, 12.736], [0.728, 0.926, 17.936], [4.248, 8.03, 20.556], [0.987, 7.276, 16.891], [3.857, 2.805, 15.563], [7.264, 2.978, 15.006], [0.776, 9.785, 15.944], [8.046, 10.136, 14.37], [7.44, 4.36, 20.296], [0.848, 4.668, 17.81], [3.648, 0.093, 11.223]]}, "run_times": ["melt and quench of 2 cells with the learned potential PET-MAD, 64 runs (162 atoms): 1,986 to 5,332 s each on 4 vCPUs (AMD EPYC, Intel Xeon).", "r²SCAN relaxation, 128 runs (162 atoms): 138 to 1,000 s each on 16 vCPUs (AMD EPYC, Intel Xeon).", "HSE06 single point, 4 runs (162 atoms): 457 to 751 s each on 16 vCPUs (AMD EPYC)."]}